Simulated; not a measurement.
{"formula": "ErS2", "space_group": "P4/nmm", "property": "Seebeck coefficient against doping and temperature", "of": {"carriers": "holes"}, "method": {"name": "Boltzmann equation at a constant relaxation time, on HSE06's bands without spin–orbit coupling, as our own script fitted them to its levels and r²SCAN's", "program": "Our DFT code and BoltzTraP2 26.3.1", "known_error": "In our tests on five undoped semimetals at 300 K, it had the wrong sign in two, and missed the measured coefficients by 8 to 79 μV/K, while it gave another, Fe₂VAl, a false gap of about 1 eV. In later tests with our DFT code on ScAs and WSi₂, whose bands overlap by over 1 eV, it had the right signs, and missed their small coefficients by up to 7 μV/K. Our only test on a doped crystal whose bands overlap by over 0.1 eV in r²SCAN was Cu₃SbSe₄, which is really a semiconductor, and there it missed measured coefficients by up to 370 μV/K. Those tests were with spin–orbit coupling."}, "notes": ["Each mass is that of one parabolic band with as many holes and the same conductivity or Seebeck coefficient. Those are of the holes alone, and count the undoped crystal's own among them. The Seebeck mass is null where no such band was found.", "The values without an axis are for grains of all orientations side by side.", "While one sign of carrier conducts, the coefficient depends on how the relaxation time changes with energy, and not on its length. The second set of values has scattering in proportion to the density of states, which in doped crystals missed measurements by more, nearly always falling short, and sometimes had the wrong sign. Among undoped semimetals it had the measured sign in CoSi, NbP, NbAs, TaAs and ScAs, but on r²SCAN's bands not in Fe₂VAl.", "Doping only moves the Fermi level in the static crystal's bands, which is crude at 10²¹ per cm³. Phonon drag and polarons are left out, and whether the crystal can be so doped or so heated isn't calculated.", "The remaining notes are on the crystal's structure and ground state.", "A real form can lie above another if it is made at high pressure or temperature. DFT can also misrank two forms, as r²SCAN puts rutile above anatase, and hcp Co above bcc.", "Er is calculated as trivalent, with its 4f electrons held in the core, so their moment and levels are left out. Its PAW file is pslibrary's, regenerated with an added f projector that was set by agreement with VASP."], "caution": "Some of these results are doubtful; see the notes after them.", "values": {"seebeck_coefficient_microvolt_per_K": null}, "structure": {"origin_choice": 2, "cell": {"a": 3.825, "c": 7.849}, "sites": [["Er", "2c", 0.25, 0.25, 0.2733], ["S", "2a", 0.75, 0.25, 0], ["S", "2c", 0.25, 0.25, 0.6317]], "relaxed_in": "r²SCAN", "starting_structure": "a calculated one from the Materials Project"}, "ground_state": {"method": "r²SCAN", "program": "our DFT code", "energy_above_hull_meV_per_atom": 94, "magnetic_order_without_4f_moments": "none"}, "notes_on_the_results": {"notes": ["The fit to HSE06's levels misses by more than our check allows. The interpolation misses further points by about 62 meV, which is more than our check allows. So the figures are only a guide, and aren't counted as this crystal's values.", "The bands are r²SCAN's, corrected by a fit to HSE06's own levels at 65 k-points. Near the edges the fit misses a point that is left out of it by about 67 meV, on average.", "The bands have an overlap of 5.51 eV, against an overlap of 4.77 eV in r²SCAN. A narrow gap or an overlap can change much with the method, and these results with it. The 4f electrons of Er are held in the core. That leaves out their moments, which would scatter the carriers, and their levels, which may lie in the gap and trap them.", "Within 0.3 eV of their top, the valence bands have maxima at a point near k = (0.5, 0.5, 0.25) (2 valleys) and at a point near k = (0.5, 0.5, 0.08) (2 valleys). Here k is in the reciprocal axes of the conventional cell. Valleys with a barrier of under 15 meV between them count as one.", "These bands leave out spin–orbit coupling, which our DFT code can't give with the PAW files that we made to hold 4f in the core. It would change the coefficient wherever it splits or moves a band's edge. In VASP's r²SCAN, the bands have an overlap of 4.78 eV with it, and an overlap of 4.76 eV without.", "BoltzTraP2 interpolated the bands from 796 k-points that symmetry leaves distinct, and misses further points in and around the overlap by about 62 meV.", "If the real crystal has a gap, even HSE06 may leave it too narrow or closed, since the structure was relaxed without one, which can move the bonds that set it.", "The undoped crystal's own electrons and holes change the coefficient by 10 μV/K or more up to 10²¹ per cm³ at 300 K, up to 10²¹ at 600 K and up to 10²¹ at 900 K, and the second set's often at heavier doping and lower temperature too. Those values, of which some even have their sign reversed, hang on the overlap, and on giving electrons and holes the same relaxation time.", "The undoped values hang on the overlap, and the coefficient above all on the assumption that electrons and holes have the same relaxation time.", "No doping that was calculated gives the coefficient the carriers' own sign, so they have no power factor.", "The remaining notes are on the crystal's structure and ground state.", "Another structure of this formula, one from OQMD in space group C2/m, lies 86 meV per atom below the crystal."]}, "run_times": {"this_property": ["Our DFT code, r²SCAN single point with band energies, 7 runs (6 atoms, 432 k-points): from 5 s (bands at 15 k-points) to 13 s (bands at 258 k-points) on 4 vCPUs (AMD EPYC), summing to 56 s.", "Gaussian-process model of a hybrid's correction to the bands, 4 runs: 1 to 2 s each on 4 vCPUs (AMD EPYC), summing to 6 s.", "Our DFT code, HSE06 single point with band energies, 3 runs (6 atoms, 64 k-points, light settings): from 10 s (bands at 2 k-points) to 94 s (bands at 28 k-points) on 16 vCPUs, summing to 3.1 min.", "BoltzTraP2, band interpolation and Boltzmann transport (6 atoms, 18 bands, 796 irreducible k-points): 39 s on 4 vCPUs (AMD EPYC).", "BoltzTraP2, band interpolation and search for valleys (6 atoms, 18 bands, 796 irreducible k-points): 31 s on 4 vCPUs (AMD EPYC).", "Together these used 58 vCPU-minutes."]}}